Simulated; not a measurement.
{"formula": "TiFe4Sn", "space_group": "F-43m", "property": "Mössbauer parameters", "of": {"nucleus": "119Sn"}, "method": {"name": "r²SCAN", "program": "dft", "known_error": "In our tests its isomer shifts missed 27 measured ones by 0.12 mm/s on average, and its splittings were typically a quarter off, and too large for tin(II)."}, "notes": ["The parameters are for atoms at rest. Velocities are for the γ ray of 23.87 keV.", "The hyperfine field rests on the calculated magnetic order, leaves out its orbital and dipolar parts, and isn't given as a value. At Sb in Pd₂MnSb it was 15% too large (Phys. Rev. C 13, OSTI 7362589).", "The isomer shift is against CaSnO₃ or SnO₂, from the density at the nucleus by a straight line that is fitted to the measured shifts of 27 sites. How well it ranks similar crystals hasn't been tested.", "The values leave out spin–orbit coupling.", "The remaining notes are on the crystal's structure and ground state.", "r²SCAN puts the magnetic metals Cr, Fe and Co too low in energy beside many of their compounds, so one that has been made can seem unstable, most of all where that element is among its competing phases.", "r²SCAN can give a metal moments that are too large, or that the real one lacks, and can choose the wrong order."], "values": {"sites": {"Sn": {"isomer_shift_mm_per_s": 1.32, "quadrupole_splitting_mm_per_s": 0, "contact_hyperfine_field_T": null}}}, "structure": {"cell": {"a": 6.923}, "sites": [["Ti", "4a", 0, 0, 0], ["Fe", "16e", 0.6251, 0.6251, 0.6251], ["Sn", "4c", 0.25, 0.25, 0.25]], "relaxed_in": "r²SCAN", "starting_structure": "a calculated one from the Alexandria database"}, "ground_state": {"method": "r²SCAN", "program": "dft", "energy_above_hull_meV_per_atom": 6, "magnetic_order": "ferrimagnetic"}, "notes_on_the_results": {"notes": ["At Sn the calculation gives a contact hyperfine field of +47.4 T, counted as positive along the crystal's net spin moment.", "By Löwdin's projections, Sn's valence shell holds 1.42 s and 3.34 p electrons. These counts move charge from anions to cations, so they compare only between sites with like neighbours, and to about 0.03 electron. In a few test crystals an s electron was worth about +3.6 mm/s of shift, and a p electron −0.4."]}, "run_times": {"this_property": ["r²SCAN single point with electric field gradients (6 atoms, 17×17×17 k-mesh, spin-polarised): 40 s on 16 vCPUs (AMD EPYC).", "r²SCAN single point with electric field gradients (6 atoms, 13×13×13 k-mesh, spin-polarised): 63 s on 4 vCPUs (AMD EPYC).", "r²SCAN single point (6 atoms, 10×10×10 k-mesh, spin-polarised): 44 s on 4 vCPUs (AMD EPYC).", "Together these used 18 vCPU-minutes."]}}